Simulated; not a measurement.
{"formula": "Ba2P2S6", "space_group": "P2_1/c", "property": "orbital make-up of the electronic states", "method": {"name": "r²SCAN+rVV10, with Löwdin's projections of the states", "program": "our DFT code", "known_error": "In our tests on 61 crystals, our DFT code and VASP agreed within 0.05 eV on a centre and 1 point on a share nine times in ten, but another choice of orbitals often changes a share by 10 to 60% of itself, and typically moves a centre by 0.1 eV, or by 0.3 for an early metal's d and 0.7 for a metal's p."}, "notes": ["Our DFT code projects the states on free atoms' orbitals, made orthogonal by Löwdin's method, and our own script averages over energy, so counts and shares are approximate.", "A shell's centre is the mean energy of the middle 80% of its filled states, over all its element's atoms, and its marks are the means around their 10% and 90% points. Its count includes its share of the bonds, so a formally empty shell has one too.", "Energies are from the valence-band top, and states are counted down to −17 eV. A shell may have gaps between its marks, so its centre is a mean and needn't be a level. Weight in a distant band can pull a mark far out, and the centre too.", "The shares of the highest filled and the lowest empty state are means over any states that are degenerate with them. Those within 0.3 eV can differ, since a flatter band nearby can outweigh that state.", "The rest of the states lies in shells that aren't named, such as most elements' outer s, or in no orbital, as between the atoms. Most metals' empty p shells aren't projected on, so their neighbours' counts and shares take in part of that weight.", "The empty d shell of Ba is projected on for the shares, and not for the counts.", "The d shell of Ba is wide enough to take in part of the neighbours' states, so its weight in the filled states can be too high.", "These states are calculated without spin–orbit coupling, which would split Ba 5p.", "The remaining notes are on the crystal's structure and ground state.", "The gap in r²SCAN+rVV10 is typically 20 to 30% too narrow, by our tests."], "structure": {"cell": {"a": 6.737, "b": 7.566, "c": 11.957, "beta": 123.18}, "sites": [["Ba", "4e", 0.2101, 0.0933, 0.2497], ["P", "4e", 0.1067, 0.6155, 0.0609], ["S", "4e", 0.1371, 0.2054, 0.9624], ["S", "4e", 0.283, 0.7024, 0.9784], ["S", "4e", 0.3136, 0.5268, 0.2507]], "relaxed_in": "r²SCAN+rVV10", "starting_structure": "a measured one from the Crystallography Open Database"}, "values": {"filled_shells": {"Ba 5p": {"electrons_per_atom": 6.0, "centre_eV": -11.68, "lower_mark_eV": -12.4, "upper_mark_eV": -11.3}, "P 3p": {"electrons_per_atom": 2.9, "centre_eV": null, "lower_mark_eV": null, "upper_mark_eV": -2.7}, "S 3p": {"electrons_per_atom": 4.8, "centre_eV": -1.83, "lower_mark_eV": -5.4, "upper_mark_eV": -0.3}}, "shares_within_0.3_eV_of_the_valence_band_top_percent": {"S 3p": 90, "Ba 5d": 3, "P 3p": 3, "the rest": 4}, "shares_within_0.3_eV_of_the_conduction_band_bottom_percent": {"S 3p": 32, "Ba 5d": 17, "P 3p": 15, "the rest": 36}, "shares_of_the_highest_filled_state_percent": {"S 3p": 94, "Ba 5d": 3, "the rest": 2}, "shares_of_the_lowest_empty_state_percent": {"S 3p": 32, "Ba 5d": 19, "P 3p": 15, "the rest": 34}}, "ground_state": {"method": "r²SCAN+rVV10", "program": "our DFT code", "energy_above_hull_meV_per_atom": 0, "magnetic_order": "none"}, "notes_on_the_results": {"notes": ["Part of P 3p lies far down, among the s bands, which pull its lower mark down to −12.7 eV, and can pull its centre too, which comes out at −6.83 eV, so neither is given as a value.", "The highest energy at which Ba 5p holds most of the states is −11.10 eV, and the next band begins 1.85 eV above that."]}, "run_times": {"this_property": ["Our DFT code, r²SCAN+rVV10 single point with density of states, 2 runs (20 atoms, 48 k-points, 432-point k-mesh for the density of states): 29 to 30 s each on 16 vCPUs (AMD EPYC).", "Of these, the runs added for the analysis of the shells used 8.0 vCPU-minutes.", "Of these, the runs added for the analysis of the band edges used 7.7 vCPU-minutes."]}}